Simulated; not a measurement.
{"formula": "MgWO4", "space_group": "P2/c", "property": "lattice thermal conductivity", "of": {"temperature_K": 600}, "method": {"name": "the phonons' Boltzmann equation with three-phonon, four-phonon and isotope scattering, and wave-like tunnelling between branches, on forces from r²SCAN", "program": "The DFT code, phono3py 4.13 and FourPhonon 1.3, with our own scripts for the force constants", "known_error": "In our test of r²SCAN near 300 K on 44 crystals that are bonded in three dimensions, it lay typically 13% above single crystals' measured values and 50% above polycrystals', and one in ten was off by a factor of 2."}, "notes": ["The conductivity is a mean over directions, for the perfect lattice as it is at 0 K, whether or not that survives to this temperature.", "The force constants were fitted to the forces in 118 randomly displaced supercells, with Born charges found by perturbation theory with r²SCAN.", "The strongest bonds set the cubic forces' share, which says little of a loosely held atom.", "The carriers' medians are weighted by the heat that each mode carries, and that of the free path needn't be the product of the other two. These medians follow whichever modes still carry the heat, so more scattering can raise them.", "Branches are counted from the lowest at each wavevector.", "The phonons' mesh has 729 wavevectors, and a listed mode's share of the heat is that of all its equivalent wavevectors together. The modes nearest Γ also stand for the longer waves that the mesh misses, so their shares, and those of the lowest frequencies, depend on the mesh.", "Tunnelling between branches is in the conductivity, and is left out of the shares of the heat and of the medians. Tunnelling isn't calculated again for any figure in grains, with one isotope or without four-phonon scattering.", "The grains' walls are taken to scatter every phonon.", "Wavevectors q are in the reciprocal axes of the conventional cell.", "The values leave out spin–orbit coupling.", "The remaining notes are on the crystal's structure and ground state.", "In a wide-gap oxide of Ti, V, Nb, Ta, Mo or W, the gap in r²SCAN is typically 0 to 15% below the measured edge of absorption, by our tests."], "caution": "The crystal's structure or ground state is in some doubt; see the notes after the results.", "values": {"conductivity_W_per_m_K": 3.8, "conductivity_by_axis_W_per_m_K": {"a": 3.6, "b": 2.7, "c": 5.0}, "isotopically_pure_conductivity_W_per_m_K": 3.8, "conductivity_in_100_nm_grains_W_per_m_K": 3.2, "lattice_thermal_diffusivity_mm2_per_s": 1.1, "isochoric_heat_capacity_MJ_per_m3_K": 3.44, "heat_carriers": {"median_free_path_nm": 11, "median_speed_km_per_s": 2.9, "median_lifetime_ps": 3.7, "percent_of_heat_capacity_that_carries_half_the_heat": 1.4}, "frequency_below_which_heat_is_carried_cm-1": {"50%": 76, "90%": 370}, "percent_of_heat_by_frequency_cm-1": {"0 to 100": 64, "100 to 200": 12, "200 to 300": 10, "300 to 400": 5, "400 to 500": 2, "500 to 600": 1, "600 to 700": 2, "over 700": 4}, "percent_of_heat_by_branch": {"1": 23, "2": 24, "3": 21, "4": 5, "5": 1, "6": 2, "7 to 36": 24}, "modes_that_carry_the_most_heat": [{"branch": 1, "at": "q = (1/9, 1/9, 0)", "equivalent_wavevectors": 4, "frequency_cm-1": 31, "speed_km_per_s": 3.1, "lifetime_ps": 34, "percent_of_heat": 2.9}, {"branch": 3, "at": "q = (0, 0, 1/9)", "equivalent_wavevectors": 2, "frequency_cm-1": 49, "speed_km_per_s": 6.4, "lifetime_ps": 13, "percent_of_heat": 2.8}, {"branch": 3, "at": "q = (1/9, 0, 0)", "equivalent_wavevectors": 2, "frequency_cm-1": 46, "speed_km_per_s": 5.6, "lifetime_ps": 15, "percent_of_heat": 2.6}, {"branch": 3, "at": "q = (0, 1/9, 0)", "equivalent_wavevectors": 2, "frequency_cm-1": 37, "speed_km_per_s": 5.6, "lifetime_ps": 16, "percent_of_heat": 2.1}, {"branch": 3, "at": "q = (0, 1/9, 1/9)", "equivalent_wavevectors": 4, "frequency_cm-1": 59, "speed_km_per_s": 5.5, "lifetime_ps": 6.6, "percent_of_heat": 1.7}, {"branch": 2, "at": "q = (0, 0, 1/9)", "equivalent_wavevectors": 2, "frequency_cm-1": 28, "speed_km_per_s": 3.7, "lifetime_ps": 20, "percent_of_heat": 1.4}, {"branch": 2, "at": "q = (1/9, 0, −1/9)", "equivalent_wavevectors": 2, "frequency_cm-1": 37, "speed_km_per_s": 3.2, "lifetime_ps": 29, "percent_of_heat": 1.4}, {"branch": 2, "at": "q = (1/9, 0, 1/9)", "equivalent_wavevectors": 2, "frequency_cm-1": 36, "speed_km_per_s": 3.2, "lifetime_ps": 29, "percent_of_heat": 1.3}], "heat_capacity_weighted_anharmonic_linewidth_percent_of_frequency": 3.7, "cubic_forces_at_classical_thermal_displacements_percent_of_harmonic": 20, "four_phonon_percent_of_heat_carrying_phonons_scattering": 9, "tunnelling_percent_of_conductivity": 15}, "structure": {"cell": {"a": 4.685, "b": 5.687, "c": 4.923, "beta": 90.5}, "sites": [["Mg", "2e", 0, 0.1712, 0.25], ["W", "2f", 0.5, 0.6827, 0.25], ["O", "4g", 0.243, 0.1229, 0.5995], ["O", "4g", 0.284, 0.3925, 0.0634]], "relaxed_in": "r²SCAN", "starting_structure": "a measured one from the Crystallography Open Database"}, "ground_state": {"method": "r²SCAN", "program": "dft", "energy_above_hull_meV_per_atom": 0, "magnetic_order": "none"}, "notes_on_the_results": {"notes": ["The conductivity would be 9% higher without four-phonon scattering, and 1% lower in the relaxation-time approximation.", "Our own correction for the longest sound waves, which phono3py's mesh samples poorly, gives 10% of the conductivity.", "A separate calculation of its harmonic spectrum, by frozen waves, found no imaginary mode at its own wavevectors.", "The remaining notes are on the crystal's structure and ground state.", "Only estimates put some other structures of this formula higher, so one may still be lower. They rest partly on a stored DFT result in the DFT code's r²SCAN, and partly on a structure that a learned potential relaxed, and DFT didn't."]}, "run_times": {"this_property": ["Drawing of randomly displaced supercells: 2 s on 4 vCPUs (Intel Xeon).", "r²SCAN single point, 38 runs: from 7 s (60 atoms, 2×2×2 k-mesh) to 44 s (60 atoms, 9 k-points) on 16 vCPUs, summing to 8.3 min.", "r²SCAN single point, 84 runs: from 7 s (36 atoms, 2×2×2 k-mesh) to 56 s (60 atoms, 6 k-points) on 4 vCPUs, summing to 30 min.", "r²SCAN DFPT permittivity and Born charges with their ground state (12 atoms, 72 k-points, 288-point k-mesh for the field's response in a reduced basis): 76 s on 16 vCPUs (Intel Xeon).", "phono3py and FourPhonon, phonon Boltzmann transport with three-phonon scattering and randomly sampled four-phonon processes, after a fit of force constants to given forces (12 atoms, 729 three-phonon q-points): 8.1 min on 16 vCPUs (AMD EPYC).", "Together these used 6.7 vCPU-hours."]}}